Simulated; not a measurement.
{"step": "Ru(CH2C(CH)CH2)(CO)3* → Ru(CO)3* + CH2C(CH)CH2*", "face": "Ru(10-11)", "about": "Part of a network of reactions for the thermal atomic layer deposition of Ru on itself. The slab was cut from the crystal at rev-vdW-DF2's lattice (a = 2.711, c = 4.276 Å), and is 6.5 Å thick, with its lowest 50% of atoms held. In rev-vdW-DF2 its surface energy is 10% above that of the lowest face that was tried, (0001). In rev-vdW-DF2's tests of this slab with Cl, CO and an adatom, a finer k-mesh than the energies' moved an energy of adsorption by up to 0.02 eV (1.0%), a wider cell (where the site was the same) by 0.008 eV (0.4%), and more held layers by 0.09 eV (4.8%), where the percentages are of those energies' mean size.", "method": "Plane-wave PAW DFT in our DFT code. rev-vdW-DF2 made the structures and vibrations, from starts that learned potentials proposed, and r²SCAN+rVV10, optB88-vdW and RPBE are single points on those structures. optB88-vdW is close kin to rev-vdW-DF2, so their agreement shows little, and RPBE has no dispersion, so it binds large fragments too weakly. A star marks what is adsorbed. Each fragment is alone in its cell on a clean face, where a film that grows is crowded and rough. Energies are electronic, with no zero-point energy unless they say so. The slab is Ru96, with its lowest 48 atoms held, in a cell of 1.59 nm² by 25 Å, with a dipole correction. Its k-mesh is 2×2 shifted for structures and 2×2 shifted for energies, which are extrapolated from a Gaussian smearing of 0.2 eV. Each energy had a search for lower electronic states. rev-vdW-DF2's also tested for a magnet, and the other methods have spin only where it found one. Wavenumbers are with the slab held still, so by the reduced mass the stretch of a bond to one of its atoms is too low, by up to about half where that atom is much the lighter. Reactants and products are each at their lowest found, and apart, from runs that aren't among those timed here. Atoms count as bonded within 1.22 times the sum of their covalent radii plus 0.1 Å, and hollows of different stacking aren't told apart.", "search": "The learned potential PET-MAD began 96 scans, and refined the lowest, which it also tried at 72 other places. Another learned potential climbed from 32 copies of the lowest tops. DFT tried 4 of the lowest paths, and a lower one may exist. Moves between sites and conformers are taken to be faster than the step. One calculator jumped between all these structures, which is the likely cause of any warning on its trajectory's energy. This is a second and harder search, whose top is given in place of the first one's.", "known_errors": ["Against 15 barriers of small molecules on Ru, Rh, Ir and NiAl, derived from measurements (three are those of functionals that match molecular beams, one of them RPBE), the mean absolute error was 0.41 eV (46% of the mean size) in rev-vdW-DF2, 0.50 (55%) in r²SCAN+rVV10, 0.35 (39%) in optB88-vdW and 0.16 (18%) in RPBE. On average rev-vdW-DF2 put the 7 from the gas 0.56 eV (77%) too low, the 5 splittings on the surface 0.29 eV (31%) too low and the 3 recombinations 0.28 eV (22%) too high. In rev-vdW-DF2, 29 differences between them of over 0.2 eV (0.87 on average) were 58% off, and 86% had the right sign. So rev-vdW-DF2 missed our pass mark (0.2 eV and 25%, with differences under 50% off and 85% right in sign). RPBE met it. Trends between faces are barely tested. No measured case had a halogen, a precursor or a large ligand, or was on Mo or a silicide.", "In all 26 whole reactions that were checked against tabulated enthalpies (of metal halides, carbonyls and RuO₄), all four methods put the way from the gaseous precursor to the film too far uphill, by a mean 1.6 to 1.9 eV a molecule (47% to 57% of the mean size). Their spread doesn't show this error, and how it's shared among the steps is unknown.", "A random 162 steps were searched again on PET-MAD alone, about three times as hard and from another seed. In rev-vdW-DF2 its top was over 0.1 eV lower (about 14% of a typical barrier) in 24, and that much higher in 11. Only 10 of the lower ones were converged saddles that lead to the products, and those were at most 0.5 eV lower.", "As a test of the program alone, VASP made r²SCAN+rVV10 single points on the same structures for 1099 steps of smaller fragments without spin. Its barriers differed from our DFT code's by a mean 0.004 eV (0.6% of their mean size), and by at most 0.03."], "outcome": "The top is a saddle that was converged on DFT's forces, with a negative curvature along its mode. DFT relaxations from its two sides gave the structures before and after it. Those could stop at 0.05 eV/Å, so either may be a shelf and no true minimum.", "top_above_the_reactants_eV": {"rev-vdW-DF2": 0.5, "r²SCAN+rVV10": 0.52, "optB88-vdW": 0.47, "RPBE": 0.33, "range": "0.19 eV, 42% of their mean size (0.05 eV without RPBE)"}, "reaction_energy_eV": {"rev-vdW-DF2": 0.0, "r²SCAN+rVV10": -0.02, "optB88-vdW": 0.08, "RPBE": 0.15, "range": "0.17 eV, of values near zero (0.10 eV without RPBE)", "signs": "too near zero to tell"}, "rates": {"about": "By transition-state theory, at kT/h over the highest in free energy of the top and the two sides, with no tunnelling, diffusion or count of equivalent paths. Where two fragments meet, a constant is per site, and is to be multiplied by both coverages. The adsorbate's atoms vibrate harmonically on a rigid slab, with imaginary modes and those under 50 cm⁻¹ raised to that, which understates the entropy of what is loosely bound.", "°C": [200, 300, 400], "forward": {"rev-vdW-DF2_zero_point_change_to_the_top_eV": -0.04, "rev-vdW-DF2_prefactor_over_the_top_at_300_°C_per_s": "2.2e+13", "log10_rate_constant_per_s": {"rev-vdW-DF2": [8.3, 9.3, 9.9], "r²SCAN+rVV10": [8.1, 9.1, 9.7], "optB88-vdW": [8.7, 9.5, 10.1], "RPBE": [10.2, 10.8, 11.2], "range": [2.1, 1.7, 1.5], "range_without_RPBE": [0.6, 0.4, 0.4]}}, "backward": {"rev-vdW-DF2_zero_point_change_to_the_top_eV": 0.04, "rev-vdW-DF2_prefactor_over_the_top_at_300_°C_per_s": "2.9e+13", "log10_rate_constant_per_s": {"rev-vdW-DF2": [7.7, 8.7, 9.4], "r²SCAN+rVV10": [7.2, 8.3, 9.1], "optB88-vdW": [8.9, 9.7, 10.3], "RPBE": [11.1, 11.5, 11.8], "range": [3.9, 3.2, 2.7], "range_without_RPBE": [1.7, 1.4, 1.2]}}}, "in_rev-vdW-DF2": {"apart": {"Ru(CH2C(CH)CH2)(CO)3*": "Ru to 4 Ru; C to 1 Ru (×5); O to 1 Ru (×2); C to 3 Ru", "Ru(CO)3*": "Ru to 4 Ru; C to 4 Ru; C to 2 Ru; O to 2 Ru", "CH2C(CH)CH2*": "C to 2 Ru (×2); C to 1 Ru (×2)"}, "along_the_path": {"before": {"eV_against_the_top_on_the_structures_mesh": -0.34, "parting_Ru1–C2_Å": 2.16, "bonded": "Ru to 4 Ru; C to 1 Ru (×3); C to 2 Ru; O to 1 Ru"}, "top": {"eV_against_the_top_on_the_structures_mesh": 0.0, "parting_Ru1–C2_Å": 2.71, "bonded": "Ru to 4 Ru; C to 1 Ru (×3); C to 2 Ru (×2); O to 1 Ru"}, "after": {"eV_against_the_top_on_the_structures_mesh": -0.31, "parting_Ru1–C2_Å": 3.42, "bonded": "Ru to 4 Ru; C to 2 Ru (×3); C to 1 Ru (×2); O to 1 Ru"}}, "at_the_top": {"bonds_to_the_slab_Å": {"Ru1–Ru(s)": [2.63, 2.73, 2.8, 2.84], "C2–Ru(s)": [1.99], "C4–Ru(s)": [2.38], "C5–Ru(s)": [2.14], "C8–Ru(s)": [2.2, 2.53], "C15–Ru(s)": [2.1, 2.36], "O16–Ru(s)": [2.17]}, "own_bonds_Å": {"C2–C4": 1.47, "C4–C5": 1.46, "C4–C8": 1.46, "Ru1–C11": 1.9, "C11–O12": 1.16, "Ru1–C13": 1.91, "C13–O14": 1.16, "Ru1–C15": 1.96, "C15–O16": 1.25}, "bader_charge_e": -1.05, "bader_charges_e": {"Ru1": 0.53, "C2": -0.3, "C4": -0.07, "C5": -0.17, "C8": -0.21, "C11": 0.93, "O12": -1.11, "C13": 0.89, "O14": -1.11, "C15": 0.47, "O16": -1.08}, "work_function_eV": {"clean": 5.2, "with_it": 5.2}, "d_band_centre_of_the_bonded_atoms_when_clean_eV": -1.38, "largest_move_of_a_slab_atom_Å": 0.12, "wavenumbers_cm-1": "168i 35 50 64 74 88 101 121 129 149 159 282 312 319 370 381 389 400 419 448 450 459 470 505 519 565 615 633 665 715 822 901 957 971 977 1077 1223 1261 1355 1379 1430 1948 1985 2716 2814 2966 3024 3050", "structure_Å": "Ru1 0.00 0.00 1.86; C2 -2.71 -0.02 1.79; H3 -2.98 -0.87 2.44; C4 -3.61 1.13 1.83; C5 -3.10 2.50 1.81; H6 -3.85 3.26 2.12; H7 -2.14 2.66 2.32; C8 -5.05 0.87 1.83; H9 -5.69 1.75 2.09; H10 -5.39 -0.04 2.32; C11 -0.50 -1.16 3.28; O12 -0.78 -1.86 4.16; C13 0.43 1.47 3.00; O14 0.74 2.32 3.72; C15 1.73 -0.86 1.57; O16 2.56 -1.62 2.11; Ru(s) 1.93 0.23 -0.21; Ru(s) 0.19 -1.84 -0.24; Ru(s) -1.86 -0.21 0.01; Ru(s) -0.06 2.02 0.02; Ru(s) -4.47 0.24 -0.20; Ru(s) -2.69 2.36 -0.28; Ru(s) -6.47 1.97 0.04; Ru(s) 2.84 -2.29 0.06"}}, "notes": ["Whatever has over nine atoms other than H is in a wider cell than the rest. Each energy is taken against its own cell's clean slab."], "notes_on_the_results": {"doubts": ["Ru(CO)3* has a ligand that touches its Ru only by another atom than the usual C, which is 2.82 Å away."]}, "run_times": ["a search for a fragment's poses with the learned potential PET-MAD (112 atoms): 6,080 s on 16 vCPUs (AMD EPYC 9755).", "a search for a step's saddles with the learned potential PET-MAD (112 atoms): 6,430 s on 16 vCPUs (AMD EPYC 9755).", "rev-vdW-DF2 search for a saddle and its ends in our DFT code, with the learned potential PET-MAD choosing the steps, 2 runs (112 atoms): 1,049 to 11,723 s each on 16 vCPUs (Intel Xeon 6975P-C, Intel Xeon Platinum 8488C).", "rev-vdW-DF2 relaxation of a slab in our DFT code (96 atoms): 107 s on 16 vCPUs (Intel Xeon).", "rev-vdW-DF2 single point on a slab in our DFT code, with a search for lower electronic states, 3 runs (96 to 112 atoms): 45 to 1,196 s each on 16 vCPUs (AMD EPYC, AMD EPYC 9755, Intel Xeon).", "r²SCAN+rVV10 single point on a slab in our DFT code, with a search for lower electronic states, 2 runs (96 to 112 atoms): 422 to 672 s each on 16 vCPUs (AMD EPYC 9755, Intel Xeon).", "optB88-vdW single point on a slab in our DFT code, with a search for lower electronic states, 2 runs (96 to 112 atoms): 58 to 189 s each on 16 vCPUs (AMD EPYC, AMD EPYC 9755).", "RPBE single point on a slab in our DFT code, with a search for lower electronic states, 2 runs (96 to 112 atoms): 39 to 107 s each on 16 vCPUs (AMD EPYC, AMD EPYC 9755).", "searches for saddles and their ends with a learned potential, and not DFT (112 atoms): 12 s on one shared H100.", "rev-vdW-DF2 force constants of an adsorbate by finite differences in our DFT code, 3 runs (112 atoms): 2,119 to 2,386 s each on 16 vCPUs (AMD EPYC 9755)."]}